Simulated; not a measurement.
{"formula": "LuBiO3", "space_group": "R3c", "property": "refractive index and optical absorption", "method": {"name": "r²SCAN with spin–orbit coupling, by independent particles, with the shift that would give HSE06's gap without the coupling, and without excitons, local fields or phonons", "program": "dft", "known_error": "In our tests it missed 15 measured gaps of compounds of Tl, Pb or Bi by 0.4 eV on average, mostly too low, and eight refractive indices were 4% too high."}, "notes": ["Each transition is smeared by 0.1 eV, which limits how well an onset is placed.", "r²SCAN puts lutetium's filled 4f level too high, so it may form the valence top here or mix into it, where a real crystal's doesn't.", "The remaining notes are on the crystal's structure and ground state.", "With spin–orbit coupling a gap in r²SCAN is usually too narrow, so it needn't be nearer the real one than the gap without."], "caution": "The crystal's structure or ground state is in some doubt; see the notes after the results.", "values": {"refractive_index_at_long_wavelengths": 2.2, "electronic_permittivity": 4.85, "refractive_index_at_589_nm": 2.3, "refractive_index_at_589_nm_by_polarisation": {"across c": 2.31, "along c": 2.26}, "birefringence_at_long_wavelengths": 0.036, "birefringence_at_589_nm": 0.049, "abbe_number": 17, "onset_of_direct_absorption_at_1_per_μm_eV": 3.87, "onset_above_band_gap_eV": 0.12, "onset_of_direct_absorption_at_10_per_μm_eV": 3.97, "direct_absorption_at_589_nm_per_μm": 0, "efficiency_of_an_ideal_solar_cell_0.5_μm_thick_by_direct_absorption_percent": 0.1}, "structure": {"cell": {"a": 5.955, "c": 14.895}, "sites": [["Lu", "6a", 0, 0, 0], ["Bi", "6a", 0, 0, 0.2121], ["O", "18b", 0.0369, 0.4258, 0.2755]], "relaxed_in": "r²SCAN", "starting_structure": "a calculated one from the Materials Project"}, "ground_state": {"method": "r²SCAN", "program": "dft", "energy_above_hull_meV_per_atom": 42, "magnetic_order": "none"}, "notes_on_the_results": {"notes": ["Every transition is moved up by 0.75 eV, which without the coupling would make the least direct gap 4.45 eV, as in HSE06. The coupling narrows r²SCAN's least direct gap by 0.57 eV, to 3.12 eV, which the shift makes 3.87 eV. It narrows r²SCAN's band gap by 0.50 eV, and the same change turns the 4.25 eV in HSE06 into 3.75 eV.", "The polarisations' onsets lie close together: their spread, from where one reaches 1 per μm to where all do, is 0.02 eV.", "Up to 11 eV, the mean ε₂, smoothed, has peaks of 4.4 at 4.4 eV, 5.9 at 6.0 eV, 5.5 at 7.3 eV and 6.0 at 8.4 eV.", "Without the coupling, by the same functional and shift, absorption would reach 1 per μm at 4.45 eV, which is 0.20 eV above its band gap of 4.25 eV; the index at 589 nm would be 2.28; the Abbe number would be 22.7; a film's efficiency would be 0.0%.", "The remaining notes are on the crystal's structure and ground state.", "Another structure of this formula, one built by analogy in space group C2/c, lies 11 meV per atom below the crystal.", "Without spin–orbit coupling, a wide gap in r²SCAN of an oxide of Bi is typically within about 10% of the measured edge of absorption."]}, "run_times": {"this_property": ["r²SCAN single point (10 atoms, 4×4×4 k-mesh): 8 s on 4 vCPUs (AMD EPYC).", "HSE06 single point with band energies (10 atoms, 50 k-points, bands at 4 k-points): 21 s on 16 vCPUs (AMD EPYC).", "r²SCAN+SOC single point with band energies (10 atoms, 4×4×4 k-mesh, with a search for the band edges over many further k-points): 10 s on 16 vCPUs (AMD EPYC).", "r²SCAN+SOC single point with independent-particle optics (10 atoms, 5×5×5 k-mesh, 20×20×20 k-mesh for the optics, 86 empty bands): 38 min on 16 vCPUs (AMD EPYC).", "r²SCAN single point with independent-particle optics (10 atoms, 5×5×5 k-mesh, 20×20×20 k-mesh for the optics, 43 empty bands): 3.6 min on 16 vCPUs (AMD EPYC).", "r²SCAN single point with independent-particle optics (10 atoms, 5×5×5 k-mesh, 43 empty bands): 3.0 min on 4 vCPUs (AMD EPYC).", "Together these used 12 vCPU-hours."]}}